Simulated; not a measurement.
{"formula": "CrMn2Pd9", "space_group": "P4/mmm", "property": "magnetic ground state among collinear orders", "method": {"name": "r²SCAN", "program": "dft", "known_error": "On metals of V to Ni other than oxides and halides in our tests, it told rightly whether a magnet has a net moment or is an antiferromagnet in 82 of 96, made strong magnets' net moments 14% too large on average, and gave moments to 13 of 22 that have no magnetic order. Its competing phases and elements may have used any of our builds. Put on one zero, their energies agreed within 0.13 meV per atom in nine of ten, but about one magnetic run in fifty ended in another state."}, "notes": ["The moments are spins alone, and a site's is that within a sphere whose radius is about 0.4 of its atom's shortest bond.", "r²SCAN puts the magnetic metals Cr, Fe and Co too low in energy beside many of their compounds, so one that has been made can seem unstable, most of all where that element is among its competing phases.", "Plain r²SCAN's moments in the antiferromagnetic metals that we tested were about right where the measured ones are large, but 1 to 2 μB too high where those are about 2 μB or less. Plain r²SCAN also gives moments, small or large, to many metals that have no magnetic order."], "caution": "Some of these results are doubtful; see the notes after them.", "structure": {"cell": {"a": 3.896, "c": 11.712}, "sites": [["Cr", "1a", 0, 0, 0], ["Mn", "2g", 0, 0, 0.3336], ["Pd", "1c", 0.5, 0.5, 0], ["Pd", "2e", 0, 0.5, 0.5], ["Pd", "2h", 0.5, 0.5, 0.3328], ["Pd", "4i", 0, 0.5, 0.1654]], "relaxed_in": "r²SCAN", "starting_structure": "a calculated one from the Alexandria database"}, "values": {"magnetic_order": "antiferromagnetic", "kind_of_order_is_decided_in_this_method": true, "net_moment_μB_per_formula_unit": 0.0, "site_moments_μB": {"Cr": [3.43, -3.43], "Mn": [4.23, -4.23]}, "list_of_orders": [{"order": "the ground state's order (spins opposed in all of the Cr–Cr pairs at 3.90 Å, 4/5 of the Mn–Mn pairs at 3.90 Å and all of the Cr–Mn pairs at 3.91 Å)", "energy_meV_per_magnetic_atom": -55}, {"order": "Cr opposed to Mn (spins opposed in none of the Cr–Cr pairs at 3.90 Å, none of the Mn–Mn pairs at 3.90 Å and all of the Cr–Mn pairs at 3.91 Å)", "energy_meV_per_magnetic_atom": -46}, {"order": "spins opposed in all of the Cr–Cr pairs at 3.90 Å, all of the Mn–Mn pairs at 3.90 Å and all of the Cr–Mn pairs at 3.91 Å", "energy_meV_per_magnetic_atom": -31}, {"order": "parallel spins", "energy_meV_per_magnetic_atom": 0}]}, "ground_state": {"method": "r²SCAN", "program": "dft", "energy_above_hull_meV_per_atom": 7}, "notes_on_the_results": {"notes": ["By their coarse meshes of k-points, the list's energies can be several meV off.", "Spins are opposed in all of the Cr–Cr pairs at 3.90 Å and in 4/5 of the Mn–Mn pairs at 3.90 Å.", "This is the lowest state found from 13 collinear starts. The list's distances and energies, per Cr or Mn atom, are from rougher runs with fewer k-points, on the structure relaxed from parallel spins. With the full k-points, and relaxed only where that promised a gain, this state lies 61 meV per Cr or Mn atom below parallel spins. Relaxing this order promised next to no gain, so its structure is the one to which the parallel start relaxed. The list leaves out further states, from −16.2 up."]}}